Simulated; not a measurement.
{"formula": "Ba2AgF8", "space_group": "Immm", "property": "shifts of the vibrations at Γ with pressure", "method": {"name": "harmonic modes at Γ, from force constants by displacements in r²SCAN, in cells with 2% less and more volume, with the shape and atoms relaxed, in the same magnetic order", "program": "The DFT code, with our own scripts for the modes and their slopes", "known_error": "We haven't tested a magnet's slopes against measurement, but in 14 insulators without moments, half of 62 measured slopes, all under 10 cm⁻¹ per GPa, were met within 0.4."}, "notes": ["A Grüneisen parameter is −d ln ν/d ln V, and a slope is that times the frequency over the bulk modulus, both at zero pressure and 0 K.", "In our tests, two codes' Grüneisen parameters differed by up to 0.15 for lines above 170 cm⁻¹, and mostly by up to 0.4 for those from 90 to 150, and none under 90 was compared. For a line near 90 cm⁻¹ that pressure softens fast, they were −5.9 and −4.4.", "Polar modes are taken at their transverse frequencies.", "The magnetic order lowers the symmetry, and so splits some lines. Their means are given.", "The remaining notes are on the crystal's structure and ground state.", "Where the moments lie on non-metals, the gap in r²SCAN can be far narrower than a hybrid functional's.", "r²SCAN can choose the wrong magnetic order, or give one to a crystal that really has none."], "caution": "The crystal's structure or ground state is in some doubt; see the notes after the results.", "structure": {"cell": {"a": 4.692, "b": 5.313, "c": 13.539}, "sites": [["Ag", "2a", 0, 0, 0], ["Ba", "4i", 0, 0, 0.3189], ["F", "4h", 0, 0.1891, 0.5], ["F", "4j", 0.5, 0, 0.2204], ["F", "8l", 0, 0.2412, 0.1072]], "relaxed_in": "r²SCAN", "starting_structure": "a calculated one from the Alexandria database"}, "values": {"highest_mode_slope_cm-1_per_GPa": 2.7, "highest_mode_gruneisen_parameter": 0.22, "least_gruneisen_parameter_of_modes_from_50_cm-1": -0.79, "modes": [{"frequency_cm-1": 56, "symmetry": "B2u", "allowed_in": "infrared", "gruneisen_parameter": 4.9, "slope_cm-1_per_GPa": 5.8, "kinetic_energy_and_motion": "F 71%, Ag 24%"}, {"frequency_cm-1": 78, "symmetry": "B3g", "allowed_in": "Raman", "gruneisen_parameter": 4.5, "slope_cm-1_per_GPa": 7.5, "kinetic_energy_and_motion": "F 94%; turns AgF₄ groups"}, {"frequency_cm-1": 78, "symmetry": "B1g", "allowed_in": "Raman", "gruneisen_parameter": 3.8, "slope_cm-1_per_GPa": 6.4, "kinetic_energy_and_motion": "F 100%"}, {"frequency_cm-1": 80, "symmetry": "B3u", "allowed_in": "infrared", "gruneisen_parameter": 2.8, "slope_cm-1_per_GPa": 4.8, "kinetic_energy_and_motion": "Ba 40%, Ag 39%, F 21%"}, {"frequency_cm-1": 94, "symmetry": "B2g", "allowed_in": "Raman", "gruneisen_parameter": 1.3, "slope_cm-1_per_GPa": 2.7, "kinetic_energy_and_motion": "Ba 97%"}, {"frequency_cm-1": 100, "symmetry": "B2u", "allowed_in": "infrared", "gruneisen_parameter": 1.9, "slope_cm-1_per_GPa": 4.0, "kinetic_energy_and_motion": "F 51%, Ba 35%"}, {"frequency_cm-1": 107, "symmetry": "B1u", "allowed_in": "infrared", "gruneisen_parameter": 3.0, "slope_cm-1_per_GPa": 6.8, "kinetic_energy_and_motion": "Ba 37%, Ag 35%, F 28%; shifts AgF₄ groups"}, {"frequency_cm-1": 107, "symmetry": "B3g", "allowed_in": "Raman", "gruneisen_parameter": 1.3, "slope_cm-1_per_GPa": 2.9, "kinetic_energy_and_motion": "Ba 89%"}, {"frequency_cm-1": 126, "symmetry": "Ag", "allowed_in": "Raman", "gruneisen_parameter": 0.8, "slope_cm-1_per_GPa": 2.1, "kinetic_energy_and_motion": "Ba 98%"}, {"frequency_cm-1": 144, "symmetry": "B3u", "allowed_in": "infrared", "gruneisen_parameter": 0.5, "slope_cm-1_per_GPa": 1.4, "kinetic_energy_and_motion": "F 71%, Ag 29%"}, {"frequency_cm-1": 174, "symmetry": "B2g", "allowed_in": "Raman", "gruneisen_parameter": 1.38, "slope_cm-1_per_GPa": 5.1, "kinetic_energy_and_motion": "F 100%; turns AgF₄ groups"}, {"frequency_cm-1": 199, "symmetry": "Ag", "allowed_in": "Raman", "gruneisen_parameter": 0.73, "slope_cm-1_per_GPa": 3.1, "kinetic_energy_and_motion": "F 99%"}, {"frequency_cm-1": 200, "symmetry": "B3u", "allowed_in": "infrared", "gruneisen_parameter": 1.99, "slope_cm-1_per_GPa": 8.5, "kinetic_energy_and_motion": "F 91%"}, {"frequency_cm-1": 200, "symmetry": "B2u", "allowed_in": "infrared", "gruneisen_parameter": 3.18, "slope_cm-1_per_GPa": 13.6, "kinetic_energy_and_motion": "F 92%"}, {"frequency_cm-1": 207, "symmetry": "B3g", "allowed_in": "Raman", "gruneisen_parameter": 2.6, "slope_cm-1_per_GPa": 11.5, "kinetic_energy_and_motion": "F 96%"}, {"frequency_cm-1": 213, "symmetry": "B1u", "allowed_in": "infrared", "gruneisen_parameter": 0.48, "slope_cm-1_per_GPa": 2.2, "kinetic_energy_and_motion": "F 89%"}, {"frequency_cm-1": 217, "symmetry": "B1g", "allowed_in": "Raman", "gruneisen_parameter": 1.31, "slope_cm-1_per_GPa": 6.1, "kinetic_energy_and_motion": "F 100%"}, {"frequency_cm-1": 220, "symmetry": "B2u", "allowed_in": "infrared", "gruneisen_parameter": 0.67, "slope_cm-1_per_GPa": 3.2, "kinetic_energy_and_motion": "F 86%; bends AgF₄ groups"}, {"frequency_cm-1": 221, "symmetry": "B2g", "allowed_in": "Raman", "gruneisen_parameter": 1.99, "slope_cm-1_per_GPa": 9.4, "kinetic_energy_and_motion": "F 97%"}, {"frequency_cm-1": 234, "symmetry": "Au", "allowed_in": "neither Raman nor infrared", "gruneisen_parameter": 1.17, "slope_cm-1_per_GPa": 5.8, "kinetic_energy_and_motion": "F 100%; bends AgF₄ groups"}, {"frequency_cm-1": 261, "symmetry": "Ag", "allowed_in": "Raman", "gruneisen_parameter": 0.54, "slope_cm-1_per_GPa": 3.0, "kinetic_energy_and_motion": "F 99%; bends AgF₄ groups"}, {"frequency_cm-1": 264, "symmetry": "B3g", "allowed_in": "Raman", "gruneisen_parameter": 1.46, "slope_cm-1_per_GPa": 8.2, "kinetic_energy_and_motion": "F 98%"}, {"frequency_cm-1": 268, "symmetry": "B1u", "allowed_in": "infrared", "gruneisen_parameter": 1.16, "slope_cm-1_per_GPa": 6.7, "kinetic_energy_and_motion": "F 93%"}, {"frequency_cm-1": 283, "symmetry": "B3u", "allowed_in": "infrared", "gruneisen_parameter": 0.8, "slope_cm-1_per_GPa": 4.8, "kinetic_energy_and_motion": "F 89%; bends AgF₄ groups"}, {"frequency_cm-1": 300, "symmetry": "B1u", "allowed_in": "infrared", "gruneisen_parameter": 0.56, "slope_cm-1_per_GPa": 3.6, "kinetic_energy_and_motion": "F 88%; bends AgF₄ groups"}, {"frequency_cm-1": 348, "symmetry": "Ag", "allowed_in": "Raman", "gruneisen_parameter": -0.79, "slope_cm-1_per_GPa": -5.9, "kinetic_energy_and_motion": "F 99%"}, {"frequency_cm-1": 454, "symmetry": "B3g", "allowed_in": "Raman", "gruneisen_parameter": 0.27, "slope_cm-1_per_GPa": 2.6, "kinetic_energy_and_motion": "F 100%; stretches Ag–F antisymmetrically"}, {"frequency_cm-1": 503, "symmetry": "Ag", "allowed_in": "Raman", "gruneisen_parameter": 0.25, "slope_cm-1_per_GPa": 2.7, "kinetic_energy_and_motion": "F 100%; stretches Ag–F symmetrically"}, {"frequency_cm-1": 556, "symmetry": "B2u", "allowed_in": "infrared", "gruneisen_parameter": 0.24, "slope_cm-1_per_GPa": 2.9, "kinetic_energy_and_motion": "F 73%, Ag 27%; stretches Ag–F antisymmetrically"}, {"frequency_cm-1": 580, "symmetry": "B1u", "allowed_in": "infrared", "gruneisen_parameter": 0.22, "slope_cm-1_per_GPa": 2.7, "kinetic_energy_and_motion": "F 74%, Ag 26%; stretches Ag–F antisymmetrically"}], "bulk_modulus_GPa": 47, "percent_change_of_axes_for_1_percent_of_volume": {"a": 0.24, "b": 0.14, "c": 0.62}}, "ground_state": {"method": "r²SCAN", "program": "dft", "energy_above_hull_meV_per_atom": 40, "magnetic_order": "antiferromagnetic"}, "notes_on_the_results": {"notes": ["A separate calculation of its harmonic spectrum, by frozen waves, found no imaginary mode at its own wavevectors.", "The remaining notes are on the crystal's structure and ground state.", "Started from a learned potential's guess instead, DFT relaxes the crystal into another form, with space group C2/m and 15.28 Å³ per atom, which is 29 meV per atom lower, and which the energy above the hull doesn't count."]}, "run_times": {"this_property": ["r²SCAN relaxation in a fixed cell, 9 runs (22 atoms, 135 k-points, spin-polarised): from 27 s (1 step) to 49 s (4 steps) on 16 vCPUs (AMD EPYC), summing to 6.1 min.", "r²SCAN finite-difference Γ-point phonons with their ground state, 4 runs (22 atoms, spin-polarised): from 6.3 min (72 k-points) to 68 min (288 k-points) on 16 vCPUs, summing to 2.8 h.", "Together these used 47 vCPU-hours."]}}